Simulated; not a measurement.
{"formula": "Ba2InO3F", "space_group": "P4/nmm", "property": "point defect", "of": {"defect": "Ba vacancy", "site": ["Ba", "2c", 0.25, 0.25, 0.3801]}, "method": {"name": "r²SCAN supercell at one k-point, searched from several starting structures in PBEsol, corrected for its size, and set against HSE06's band edges", "program": "VASP 6.6.1, with our DFT code for the band edges and the permittivity, and pydefect 0.10.1 for the correction", "known_error": "This sort of defect wasn't checked systematically, but donors' levels deeper than 0.1 eV were 0.4 eV from measured ones on average, and anion vacancies' 0.6 eV, and localised holes were up to 0.8 eV too deep; formation energies were 0.5 eV off for Schottky and Frenkel pairs, nearly all in halides, and a like calculation of neutral oxygen vacancies was 0.8 eV off."}, "notes": ["At a charge of 0 or above, the vacancy's holes can bond the anions around it in many ways. So further starting structures brought those anions together, or moved one towards the empty site. The most promising new structures, if any, were also relaxed in r²SCAN, and count where it finds them clearly lower. A still lower one isn't ruled out.", "The remaining notes are on the crystal's structure and ground state.", "The gap in r²SCAN is typically 20 to 30% too narrow, by our tests."], "caution": "Some of these results are doubtful; see the notes after them.", "values": {"host_band_gap_eV": 3.62, "stable_charges": [0, -1, -2], "further_charges_may_be_stable": true, "transition_levels": [{"charges": "0/-1", "above_valence_band_eV": null, "below_conduction_band_eV": null}, {"charges": "-1/-2", "above_valence_band_eV": 0.77, "below_conduction_band_eV": 2.85, "kind": "hole localised at the defect"}], "formation_energy_with_fermi_level_at_valence_band_top_eV": {"+2": 4.26, "0": null, "-1": 3.81, "-2": 4.58}, "formation_energy_with_fermi_level_in_mid_gap_eV": 0.96, "growth_for_these_energies": {"favours_the_defect": "most", "chemical_potentials_from_elements_at_0_K_eV": {"Ba": -4.72}, "in_equilibrium_with": ["O₂ gas at 1000 K and 1 bar", "solid BaF₂ from the Materials Project", "solid BaIn₂O₄ from OQMD"]}, "opposite_growth": {"chemical_potentials_from_elements_at_0_K_eV": {"Ba": -2.16}, "in_equilibrium_with": ["solid BaF₂ from the Materials Project", "solid BaIn₄ from the Materials Project", "solid BaO from the Materials Project"], "adds_to_formation_energy_eV": 2.55}, "unpaired_electrons": {"-1": 1, "-2": 0}, "capture_of_a_carrier": {"charge_before": -1, "captures": "electron", "zero_phonon_line_eV": 2.85, "relaxation_energy_eV": 1.02, "mean_phonon_energy_meV": 43, "huang_rhys_factor": 23.9, "classical_barrier_to_nonradiative_capture_eV": 0.82, "emission_peak_if_radiative_eV": 1.83, "emission_width_at_300_K_eV": 0.6}}, "structure": {"origin_choice": 2, "cell": {"a": 4.178, "c": 13.923}, "sites": [["Ba", "2c", 0.25, 0.25, 0.1021], ["Ba", "2c", 0.25, 0.25, 0.3801], ["In", "2c", 0.25, 0.25, 0.7663], ["O", "2c", 0.25, 0.25, 0.9179], ["O", "4f", 0.75, 0.25, 0.2591], ["F", "2c", 0.25, 0.25, 0.5743]], "relaxed_in": "r²SCAN", "starting_structure": "a calculated one from the Materials Project"}, "ground_state": {"method": "r²SCAN", "program": "our DFT code", "energy_above_hull_meV_per_atom": 0, "magnetic_order": "none"}, "notes_on_the_results": {"notes": ["Charges from +2 to −2 were calculated, in a supercell of 112 atoms whose images lie 11.8 Å apart. There, at one mean-value k-point, away from Γ, VASP relaxed 27 defect structures with PBEsol, and then, with r²SCAN, the best at each charge that the defect held. A relaxation stops, often at its first step in the second functional, once it is predicted to gain under 4 meV more in the first or 8 meV in the second, and that gain is counted. One that runs out of steps may have up to 50 meV left. The size correction (after Kumagai and Oba) uses a static permittivity of 15 to 23 by axis. Of two sites it is on the one that is lowest at a charge of −2, by 0.00 eV in PBEsol. Its other charges were started only there, and on another site its levels may differ.", "Aligned by the mean electrostatic potential, HSE06's valence-band top lies 0.61 eV below r²SCAN's, and its conduction-band bottom 0.21 eV above r²SCAN's, whose gap is 2.80 eV with the supercell's settings. Unless it is said below, a deep level stays put while those edges move, so its depth changes by that edge's shift.", "The level (0/−1) isn't given: a further hole may well be held like the one before it, but this method can't show how deeply. At the level (−1/−2) the hole is localised on a single O (one with 3 Ba and 2 In neighbours). Its energy is taken from the orbital that it empties, in the distorted cell with that orbital filled, since r²SCAN would spread it out, and moves with the valence-band top from r²SCAN to HSE06. It isn't known whether the defect can turn positive.", "At a charge of −2, its 4 nearest O (at first 2.68 Å away) move about 0.25 Å outwards, and its 5 nearest F (at first 2.70 to 3.02 Å away) move about 0.25 Å outwards. At a charge of −1 the defect has the localised hole. 74% of its orbital is on one O. The O's 2 bonds to In, of 2.09 Å, lengthen by 0.08 Å, and its 3 bonds to Ba, of 2.66 to 2.86 Å, lengthen by between 0.08 and 0.34 Å. The O moves 0.30 Å relative to those neighbours.", "At a charge of +2 it or the atoms near it can rearrange, but the best such structure that was found misses being stable by 0.48 eV where it comes nearest: one O atom nearby moves 2.1 Å, into the empty site, and then has 2 O at 1.46 Å.", "At a charge of −1 the defect can capture an electron from the conduction-band bottom, which frees 2.85 eV. The atoms then move, by 3.1 amu^½ Å in mass-weighted distance, and give 1.02 eV to phonons, so the emission peaks at 1.83 eV. Of that relaxation, 0.32 eV is the correction for the cell's size, mostly for the ions' polarisation beyond it. The motion and its forces are only those within the cell. By the forces that set off that motion, the phonons' mean energy is 43 meV, and so the Huang–Rhys factor is 24. That makes the band 0.49 eV wide at half its height in the cold, and 0.60 eV at 300 K. The two states' parabolas cross 0.82 eV up, which is the classical barrier to capture without light. Any error in HSE06's gap passes into these energies. Stiff modes rule the phonons' mean energy, so the Huang–Rhys factor is a lower bound. In our tests in GaN, this method's emission peaks were 0.15 to 0.9 eV too low.", "These further numbers aren't settled. By r²SCAN's own states, at +2, +1, 0, −1 and −2, without the trapped one, (+2/0) lies 0.04 eV above the valence-band top, and (0/−1) lies 0.07 eV above the valence-band top. A carrier in a wide orbital is counted from its band edge there, and moves with it from r²SCAN to HSE06. The energy of so spread a hole depends on the cell. At its one k-point, the perfect crystal's highest filled level lies 0.17 eV below the valence-band top.", "These numbers aren't settled, and are only for information. With the Fermi level at the valence-band top, the formation energy came out at 3.78 eV or less at a charge of 0. A bound isn't a run's energy, but that of the next charge with a weakly bound carrier added.", "With the Fermi level at the valence-band top, the formation energy is 6.16 eV at a charge of +1. By these runs that charge is never stable, and in a larger cell the defect may not keep it.", "F₂ and O₂ are taken as no richer than at 1000 K and 1 bar, and all else is at 0 K. With the Fermi level less than 1.33 eV below the conduction-band bottom its energy is below zero, so it would form until it had pushed the Fermi level back.", "Only the nearest neighbours are listed, so longer bonds may be left out. HSE06 often makes so wide a gap too narrow, by a few tenths of an eV or, in the widest, by over 2 eV, so levels may lie further from one edge or both than is given, and one just inside the true gap may be missed. The edges' error also passes into the formation energies of charged states, and of those with a shallow or localised carrier."]}, "run_times": {"this_property": ["Our DFT code, r²SCAN single point (14 atoms, 36 k-points): 6 s on 4 vCPUs (AMD EPYC).", "Our DFT code, HSE06 single point with band energies (14 atoms, 36 k-points, bands at 1 k-point): 43 s on 16 vCPUs (AMD EPYC).", "Our DFT code, r²SCAN single point with band energies (14 atoms, 147 k-points, bands at 4 k-points): 11 s on 4 vCPUs (AMD EPYC).", "Our DFT code, r²SCAN DFPT Γ-point phonons, permittivity and Born charges with their ground state (14 atoms, 36 k-points, further k-points of its own for the field's response): 23 s on 16 vCPUs (AMD EPYC).", "pydefect, finite-size charge corrections, 28 runs: 2 to 3 s each on 4 vCPUs, summing to 68 s.", "Its runs, timed or not, include those on the perfect crystal, and any on an element, but not those behind its hull of competing phases."]}}